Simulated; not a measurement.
{"formula": "SrBi2Ta2O9", "space_group": "Cmc2_1", "property": "a dopant's or impurity's charge states, levels and formation energy", "of": {"defect": "Gd on Bi's site"}, "series": ["Guests on Bi's site in SrBi2Ta2O9 (Cmc2_1)", "Gd on Bi's site in different crystals"], "results": {"r²SCAN": {"method": {"name": "r²SCAN supercell at one k-point, searched from several starting structures in PBEsol, corrected for its size, and set against HSE06's band edges, with the 4f electrons of Gd held in the core, as many as Gd³⁺ has", "program": "VASP 6.6.1 for the supercells and the alignment of the band edges, and our DFT code for the host's permittivities, gap in HSE06 and competing phases, with our own scripts for the search, the relaxations and the size correction", "known_error": "As it's run here, against 16 measured levels of s and p elements on a site (12 in Si or Ge), this method was 0.09 eV off on average, or 7% of the gap (34% at worst), where guessing mid-gap is 31% off. That passed our mark. It gave no value for 2 more. The tests of the method as it's run here weren't blind: the calculation, and our rules for which values count, were refined after results on those cases had been seen, though nothing was fitted to them. Any level at which the 4f shell of Gd gains or loses an electron is missing, and so is any charge that needs one. Formation energies were checked only for 8 interstitial 3d metals in Si, and were 0.43 eV (16%) from measured ones on average, and mostly too low.", "formation_energies": "They are VASP's, and aren't shifted to our DFT code's, since no repeat in that code gave one. Only one of the host's elements is set by our DFT code's formation energy of the host. VASP's PAW files here are lighter, and on 247 binary compounds such files' formation energies differed from our DFT code's by 2% on average, but by up to 0.6 eV an ion in oxides."}, "values": {"stable_charges": null, "transition_levels": null, "formation_energy_with_fermi_level_at_valence_band_top_eV": null, "formation_energy_with_fermi_level_in_mid_gap_eV": null}}, "HSE06": {"method": {"name": "HSE06 supercell at one k-point, with the atoms relaxed from where r²SCAN left them after a search in PBEsol, and corrected for its size, with the 4f electrons of Gd held in the core, as many as Gd³⁺ has", "program": "Our DFT code, after the semilocal runs in VASP 6.6.1, with our own scripts for the search, the relaxations and the size correction", "known_error": "As it's run here, against 18 measured levels of s and p elements on a site (13 in Si or Ge), this method was 0.08 eV off on average, or 9% of the gap (36% at worst), and mostly too high, where guessing mid-gap is 32% off. That passed our mark. The tests of the method as it's run here weren't blind: the calculation, and our rules for which values count, were refined after results on those cases had been seen, though nothing was fitted to them. Any level at which the 4f shell of Gd gains or loses an electron is missing, and so is any charge that needs one."}, "values": {"stable_charges": null, "transition_levels": null}}, "DD-RSH-CAM": {"method": {"name": "DD-RSH-CAM supercell at one k-point, with the atoms relaxed from where r²SCAN left them after a search in PBEsol, and corrected for its size, with the 4f electrons of Gd held in the core, as many as Gd³⁺ has", "program": "Our DFT code, after the semilocal runs in VASP 6.6.1, with our own scripts for the search, the relaxations and the size correction", "known_error": "As it's run here, against 16 measured levels of s and p elements on a site (13 in Si or Ge), this method was 0.10 eV off on average, or 10% of the gap (42% at worst), and mostly too high, where guessing mid-gap is 31% off. That passed our mark. It gave no value for 2 more. The tests of the method as it's run here weren't blind: the calculation, and our rules for which values count, were refined after results on those cases had been seen, though nothing was fitted to them. Any level at which the 4f shell of Gd gains or loses an electron is missing, and so is any charge that needs one."}, "values": {"stable_charges": null, "transition_levels": null}}}, "agreement": "No functional gave this defect settled charges or levels, so there are none to compare.", "explaining_quantities": {"about": "These are for the first supercell, and the charges that came out stable, except those whose energy is only an estimate. Each functional relaxes from the last one's structure, and stops once it's predicted to gain under 8 meV more (16 in r²SCAN, after its first step), so distances may be a few hundredths of an Å off its own minimum, or still the last one's. One k-point can split bonds that should be equal, by as much as 6% for a soft centre in a narrow gap, and so a splitting of that size doesn't show a real distortion. A guest's move off its site may be false too. Orbitals are Kohn–Sham ones at the supercell's one k-point, which misses the band edges, and count from that functional's own valence-band top with no correction for the cell's charge, so they aren't transition levels. The nearest atoms needn't all be bonded.", "host_band_edges_on_r²SCAN's_structure_with_the_mean_potentials_aligned": {"r²SCAN": {"valence_band_top_eV": 0.0, "conduction_band_bottom_eV": 2.92}, "HSE06": {"valence_band_top_eV": -0.57, "conduction_band_bottom_eV": 3.2}}, "r²SCAN": {"moments_and_shares": "within VASP's atomic spheres", "nearest_atoms_of_the_replaced_atom_Å": {"O": [2.18, 2.27, 2.32, 2.46, 2.53, 2.61]}, "by_charge": {"+4": {"is_settled": false, "nearest_atoms_Å": {"O": [2.25, 2.35, 2.4, 2.42, 2.42, 2.44, 2.47]}, "guest_off_its_site_Å": 0.96, "largest_move_of_a_host_atom_Å": 1.81, "the_cell's_moment_μB": 0, "highest_filled_orbital": {"eV": -0.02, "percent_on_the_guest": 1}, "lowest_empty_orbital": {"eV": 3.3, "percent_on_the_guest": 0}}, "0": {"is_settled": false, "nearest_atoms_Å": {"O": [2.24, 2.3, 2.31, 2.38, 2.41, 2.48]}, "guest_off_its_site_Å": 0.03, "largest_move_of_a_host_atom_Å": 0.17, "the_cell's_moment_μB": 0, "highest_filled_orbital": {"eV": -0.03, "percent_on_the_guest": 0}, "lowest_empty_orbital": {"eV": 3.25, "percent_on_the_guest": 0}}}}, "HSE06": {"moments_and_shares": "Hirshfeld's and Voronoi's, in our DFT code", "nearest_atoms_of_the_replaced_atom_Å": {"O": [2.13, 2.23, 2.31, 2.39, 2.55]}, "by_charge": {"+4": {"is_settled": false, "nearest_atoms_Å": {"O": [2.26, 2.35, 2.41, 2.44, 2.45, 2.47, 2.48]}, "guest_off_its_site_Å": 0.97, "largest_move_of_a_host_atom_Å": 1.8, "the_cell's_moment_μB": 0, "highest_filled_orbital": {"eV": -0.08, "percent_on_the_guest": 0}, "lowest_empty_orbital": {"eV": 4.18, "percent_on_the_guest": 0}}, "0": {"is_settled": false, "nearest_atoms_Å": {"O": [2.26, 2.3, 2.31, 2.36, 2.43, 2.51]}, "guest_off_its_site_Å": 0.06, "largest_move_of_a_host_atom_Å": 0.17, "the_cell's_moment_μB": 0, "highest_filled_orbital": {"eV": -0.02, "percent_on_the_guest": 0}, "lowest_empty_orbital": {"eV": 4.12, "percent_on_the_guest": 0}}}}}, "structure": {"host": {"relaxed_in": "r²SCAN", "relaxed_by": "our DFT code", "cell": {"a": 25.143, "b": 5.553, "c": 5.558}, "sites": [["Sr", "4a", 0, 0.2478, 0], ["Bi", "8b", 0.1999, 0.2819, 0.0875], ["Ta", "8b", 0.0833, 0.2521, 0.4973], ["O", "4a", 0, 0.2068, 0.4833], ["O", "8b", 0.0675, 0.4914, 0.7453], ["O", "8b", 0.0836, 0.0127, 0.2263], ["O", "8b", 0.1567, 0.317, 0.4776], ["O", "8b", 0.2503, 0.0204, 0.2961]], "starting_structure": "a measured one from the Crystallography Open Database"}, "defect_in_r²SCAN": {"supercell_vectors_Å": [[0.0, 0.0, -11.117], [0.0, 11.105, -5.558], [12.571, -2.776, 0.0]], "the_16_nearest_atoms_from_the_guest_by_charge_Å": {"+4, not settled": [["O", 1.72, -0.74, 1.25], ["O", -0.51, 0.92, 2.1], ["O", -0.48, -2.3, -0.47], ["O", -2.23, -0.62, 0.72], ["O", -0.53, 2.25, -0.72], ["O", 1.69, -0.87, -1.53], ["O", 0.85, 2.3, -0.27], ["O", 1.63, 2.03, -1.5], ["O", -2.3, -0.84, -1.97], ["Ta", -2.42, -2.24, -0.46], ["Ta", -2.36, 0.62, 2.35], ["O", -0.52, 0.96, -3.43], ["O", -2.79, 2.07, 0.96], ["Bi", 3.02, -2.0, 0.06], ["Bi", 0.52, -2.4, -2.81], ["Bi", 0.55, -2.39, 2.85]], "0, not settled": [["O", 1.3, 1.32, 1.25], ["O", 1.18, -1.52, 1.26], ["O", 1.25, 1.15, -1.57], ["O", -1.12, 0.2, 2.09], ["O", -1.15, 2.04, -0.56], ["O", 1.13, -1.6, -1.52], ["O", -2.92, -1.48, 0.75], ["O", -1.11, 0.2, -3.3], ["O", -1.1, -3.34, -0.57], ["O", 3.55, -0.56, -0.55], ["Bi", -0.02, 2.42, -2.77], ["Bi", 0.01, 2.43, 2.77], ["Bi", 2.45, -0.34, -2.74], ["Bi", 2.46, -2.78, 0.04], ["Bi", 2.49, 2.77, 0.03], ["Bi", 2.46, -0.36, 2.8]]}}}, "notes": {"on all the methods": ["Charges from +4 to −2 were calculated, in a supercell of 112 atoms whose images lie 11.1 Å apart. There, at one mean-value k-point, away from Γ, VASP relaxed 46 defect structures with PBEsol, and then, with r²SCAN, the best at each charge that the defect held. A relaxation stops, often at its first step in the second functional, once it is predicted to gain under 4 meV more in the first or 8 meV in the second (16 after its first step), and that gain is counted. One that runs out of steps may have up to 50 meV left. The size correction (after Kumagai and Oba) uses a static permittivity of 66 to 85 by axis.", "An electron that might trap itself beside it wasn't sought.", "Every value leaves out spin–orbit coupling, which in r²SCAN narrows the host's gap by 0.02 eV (1%).", "The host was relaxed with its symmetry kept. On a coarser k-mesh that both codes took, VASP's gap with the supercell's PAW files differs from our DFT code's in HSE06 by −0.061 eV (−1.6%), and in DD-RSH-CAM by −0.062 eV (−1.4%). The conduction-band bottom is set by our DFT code's gap, so depths below it from VASP's cells would change by as much against VASP's own.", "DD-RSH-CAM's share of exact exchange comes from the electronic permittivity in r²SCAN, and wasn't made self-consistent. Fitted to the screening in the random-phase approximation on r²SCAN's bands, its inverse range is 1.40 Å⁻¹.", "The search can miss a lower structure. In the quickest 59 settled defects of a random sample, twelve further random starting structures at each charge that they held lowered the least energy at some Fermi level by over 0.1 eV in 8, in r²SCAN's first supercell, and by up to 1.3 eV (26% of that gap). This record's search had no such random structures.", "To scale any error here, 0.1 eV is 2.7% of this crystal's gap in HSE06. The tests and other runs of ours that the methods' notes cite mostly used earlier builds of the programs."], "on r²SCAN": ["The band edges are HSE06's, by our DFT code, 3.8 eV apart, with the top placed by VASP. Aligned by the mean electrostatic potential, HSE06's valence-band top lies 0.57 eV below r²SCAN's, and its conduction-band bottom 0.28 eV above r²SCAN's, whose gap is 2.92 eV with the supercell's settings. Unless it is said below, a deep level stays put while those edges move, so its depth changes by that edge's shift.", "The defect's levels aren't settled, since the search for a trapped hole found, as its lowest, one that has at most a quarter of its orbital on any one atom, and whose depth this method can't give. Such a carrier can still be a small polaron that one atom shares with its neighbours. By r²SCAN or r²SCAN+rVV10, with the self-interaction taken out, most that we examined had over two thirds of their orbital on seven atoms.", "What follows is what came out all the same, and none of it is settled. As the Fermi level rises through the gap, the defect's charge goes from +4 to 0. (+4/0) isn't settled: at a charge of +1, its electron might trap itself in so polar a crystal, and no distortion that would trap it was calculated. The charge of 0 may not be stable at all, since the state at a charge of +1 may lie lower.", "At a charge of 0, it has 6 O at 2.24 to 2.48 Å, where Bi had 6 O at 2.16 to 2.65 Å. At a charge of +4, it has 7 O at 2.25 to 2.47 Å, where Bi had 5 O at 2.16 to 2.55 Å (of which 1 O is now 3.00 Å away), and lies 1.0 Å off the site, and one O atom has moved 1.8 Å off its site, and two O have formed a bond of 1.45 Å.", "At a charge of +2 it can rearrange, but the best such structure that was found misses being stable by 0.14 eV where it comes nearest: it has 7 O at 2.28 to 2.64 Å, where Bi had 6 O at 2.16 to 2.65 Å, and lies 0.5 Å off the site, and one O atom has moved 1.2 Å off its site, and two O have formed a bond of 1.49 Å.", "Formation energy, not settled: 0.37 eV with the Fermi level in mid-gap (−3.10 eV at the valence-band top and 0.37 eV at the conduction-band bottom), under the conditions of growth that favour the defect most, with chemical potentials, counted from the elements at 0 K, of −6.34 eV for Gd and 0.00 eV for Bi, in equilibrium with solid Gd₃Bi₅O₁₂ (structure by analogy), solid Sr₂Ta₂O₇ from the Materials Project and solid GdTaO₄ from the Materials Project. Where the energy is below zero, the defect would form until it had moved the Fermi level.", "At a charge of +4 the defect can capture an electron from the conduction-band bottom, which frees 2.79 eV. Its luminescence isn't settled, since with the atoms held the charge of +3 didn't stay on the defect, so these numbers are only for information. The atoms then move, by 9.0 amu^½ Å in mass-weighted distance, and give 2.98 eV to phonons, which is more than that, so it gives off no light. Of that relaxation, 0.15 eV is the correction for the cell's size, mostly for the ions' polarisation beyond it. The motion and its forces are only those within the cell. By the forces that set off that motion, the phonons' mean energy is 10 meV, and so the Huang–Rhys factor is 310. The two states' parabolas cross 0.00 eV up, which is the classical barrier to capture without light. Any error in HSE06's gap passes into these energies. This capture is at the level (+4/+3), 0.98 eV above the valence-band top and 2.79 eV below the conduction-band bottom. That isn't among the levels above, since the state at a charge of +3 misses being stable by 0.11 eV where it comes nearest. In that state, with one unpaired electron and 78% of the atoms' spin on two O, it has 7 O at 2.28 to 2.67 Å, where Bi had 6 O at 2.16 to 2.65 Å (of which 1 O is now 3.03 Å away), and lies 0.8 Å off the site, and one O atom has moved 1.4 Å off its site, and two O have formed a bond of 1.36 Å.", "The 4f electrons of Gd are held in the core, so any band edge, level or trapping that they would bring is left out.", "These further numbers aren't settled. By r²SCAN's own states, at +4, +3, +2 and 0, (+4/0) lies 0.87 eV above the valence-band top. At a charge of +1 the search for a trapped hole found one that is bound by 0.56 eV, but only 25% of it lies on its leading atom. The distortion that traps the hole costs 0.82 eV, so that its light would peak at 2.39 eV. With a calculated band mass of 0.54 free-electron masses, a hydrogen-like model would bind the electron at a charge of +1 by under 0.01 eV.", "The chemical potentials rest on energies at 0 K in r²SCAN, by our DFT code, of the elements, the host and any competing phases, each relaxed within its symmetry and searched for lower magnetic states in small cells. Those phases were picked from lists of known and predicted crystals by earlier calculations and learned potentials' estimates, so one may have been missed. Unmeasured cells that seem to be only the host with a little of the guest weren't counted.", "The formation energy depends only on the difference between the two chemical potentials, and other pairs may give the same.", "The potentials depend on a compound of which our lists have no measured structure. If it isn't really so stable, the defect would usually cost less.", "In our DFT code's runs too the 4f electrons of Gd were held in the core, which can put a potential that is counted from the metal some tenths of an eV off.", "This Gd has no valence electron left to give once the defect's charge is 0, so at +4 the further holes are on the host's atoms.", "Only the nearest neighbours are listed, so longer bonds may be left out."], "on HSE06": ["The defect's levels aren't settled, since the search for a trapped hole found, as its lowest, one that has at most a quarter of its orbital on any one atom, and whose depth this method can't give. Such a carrier can still be a small polaron that one atom shares with its neighbours. By r²SCAN or r²SCAN+rVV10, with the self-interaction taken out, most that we examined had over two thirds of their orbital on seven atoms. What follows is what came out all the same, and none of it is settled.", "Our DFT code then relaxed the perfect cell and five of the defect's structures in HSE06, on the same lattice. The perfect cell's atoms moved by up to 0.07 Å, which gained 0.29 eV, and the defect's structures were given the same moves beforehand. The valence-band top and the gap of 3.76 eV are HSE06's by our DFT code for the crystal's own cell, whose atoms were relaxed likewise, but on a k-mesh and with its symmetry kept. That narrowed the gap by 0.01 eV.", "At each structure's end our DFT code searched for a lower electronic state, with the net spin free. The atoms were held in that search, so it can miss a state that is lower only once they have moved. For the states that count it found none more than 0.03 eV lower.", "As the Fermi level rises through the gap, the defect's charge goes from +4 to 0. (+4/0) isn't settled: at a charge of +1, its electron might trap itself in so polar a crystal, and no distortion that would trap it was calculated. The charge of 0 may not be stable at all, since the state at a charge of +1 may lie lower.", "Counting from the valence-band top, the study from r²SCAN's energies, in HSE06's gap of 3.77 eV on r²SCAN's structure, has (+4/0) unsettled at 0.87 eV.", "At a charge of 0, it has 6 O at 2.26 to 2.51 Å, where Bi had 5 O at 2.12 to 2.57 Å. At a charge of +4, it has 7 O at 2.26 to 2.48 Å, where Bi had 5 O at 2.12 to 2.57 Å (of which 1 O is now 2.88 Å away), and lies 1.0 Å off the site, and one O atom has moved 1.8 Å off its site, and two O have formed a bond of 1.42 Å.", "At a charge of +2 it can rearrange, but the best such structure that was found misses being stable by 0.10 eV where it comes nearest: it has 8 O at 2.29 to 2.78 Å, where Bi had 5 O at 2.12 to 2.57 Å, and lies 0.6 Å off the site, and one O atom has moved 1.2 Å off its site, and two O have formed a bond of 1.44 Å.", "The defect's own relaxation in HSE06 gained 0.23 eV at +4, 0.17 eV at +3, 0.16 eV at +2 and 0.04 eV at 0.", "At a charge of +4 the defect can capture an electron from the conduction-band bottom, which frees 2.74 eV. Its luminescence isn't settled, since with the atoms held the charge of +3 didn't stay on the defect, so these numbers are only for information. The atoms then move, by 9.4 amu^½ Å in mass-weighted distance, and give 3.13 eV to phonons, which is more than that, so it gives off no light. Of that relaxation, 0.13 eV is the correction for the cell's size, mostly for the ions' polarisation beyond it. The motion and its forces are only those within the cell. By the forces that set off that motion, the phonons' mean energy is 10 meV, and so the Huang–Rhys factor is 323. The two states' parabolas cross 0.01 eV up, which is the classical barrier to capture without light. Any error in HSE06's gap passes into these energies. This capture is at the level (+4/+3), 1.02 eV above the valence-band top and 2.74 eV below the conduction-band bottom. That isn't among the levels above, since the state at a charge of +3 misses being stable by 0.08 eV where it comes nearest. In that state, with one unpaired electron and 88% of the atoms' spin on two O, it has 7 O at 2.28 to 2.75 Å, where Bi had 5 O at 2.12 to 2.57 Å (of which 1 O is now 2.95 Å away), and lies 0.9 Å off the site, and one O atom has moved 1.3 Å off its site, and two O have formed a bond of 1.30 Å.", "The 4f electrons of Gd are held in the core, so any band edge, level or trapping that they would bring is left out.", "These further numbers aren't settled. By HSE06's own states, at +4, +3, +2 and 0, (+4/0) lies 0.94 eV above the valence-band top.", "This Gd has no valence electron left to give once the defect's charge is 0, so at +4 the further holes are on the host's atoms.", "Only the nearest neighbours are listed, so longer bonds may be left out."], "on DD-RSH-CAM": ["The defect's levels aren't settled, since the search for a trapped hole found, as its lowest, one that has at most a quarter of its orbital on any one atom, and whose depth this method can't give. Such a carrier can still be a small polaron that one atom shares with its neighbours. By r²SCAN or r²SCAN+rVV10, with the self-interaction taken out, most that we examined had over two thirds of their orbital on seven atoms. What follows is what came out all the same, and none of it is settled.", "Our DFT code then relaxed the perfect cell and five of the defect's structures in DD-RSH-CAM, on the same lattice. The perfect cell's atoms moved by up to 0.13 Å, which gained 1.06 eV, and the defect's structures were given the same moves beforehand. The valence-band top and the gap of 4.43 eV are DD-RSH-CAM's by our DFT code for the crystal's own cell, whose atoms were relaxed likewise, but on a k-mesh and with its symmetry kept. That narrowed the gap by 0.03 eV. DD-RSH-CAM's share of exact exchange falls from 100% at short range to 19% at long range, which is the inverse of the crystal's electronic permittivity, and is half way between at 0.3 Å. Where a band edge is made of d levels whose shell isn't full, DD-RSH-CAM's gap can be far too wide: by 1 to 3 eV in the monoxides from MnO to NiO (Liu et al., 2020, J. Phys.: Condens. Matter 32, 015502). In our tests it is 0.7 eV too wide in TiO₂, whose shell is empty, and in LiCoO₂, whose cobalt has no moment, it is 6.5 eV where HSE06 gives 4.2.", "At each structure's end our DFT code searched for a lower electronic state, with the net spin free. The atoms were held in that search, so it can miss a state that is lower only once they have moved. For the states that count it found none more than 0.03 eV lower.", "Its levels in DD-RSH-CAM aren't settled, since not every run finished soundly.", "Counting from the valence-band top, the study from r²SCAN's energies, in HSE06's gap of 3.8 eV, has (+4/0) unsettled at 0.87 eV.", "These further numbers aren't settled. By DD-RSH-CAM's own states, at +4, +2 and 0, (+4/0) lies 1.41 eV above the valence-band top."]}, "run_times": ["HSE06 single point, with a search for lower states, in our DFT code, 2 runs (112 atoms): 852 to 5,117 s each on 8 vCPUs (AMD EPYC, Intel Xeon).", "HSE06 relaxation, with a search for lower states, in our DFT code, 6 runs (112 atoms): 1,200 to 15,282 s each on 8 vCPUs (AMD EPYC, Intel Xeon).", "HSE06 band edges of the host in our DFT code (28 atoms): 61 s on 16 vCPUs (AMD EPYC).", "HSE06 relaxation of the host's own cell in our DFT code (28 atoms): 318 s on 8 vCPUs (AMD EPYC).", "HSE06 band edges of the host in our DFT code (28 atoms): 111 s on 8 vCPUs (AMD EPYC).", "DD-RSH-CAM single point, with a search for lower states, in our DFT code (112 atoms): 1,713 s on 8 vCPUs (AMD EPYC).", "DD-RSH-CAM relaxation, with a search for lower states, in our DFT code, 4 runs (112 atoms): 2,359 to 15,944 s each on 8 vCPUs (AMD EPYC, Intel Xeon).", "DD-RSH-CAM band edges of the host in our DFT code (28 atoms): 129 s on 16 vCPUs (AMD EPYC).", "DD-RSH-CAM relaxation of the host's own cell in our DFT code (28 atoms): 524 s on 8 vCPUs (AMD EPYC).", "DD-RSH-CAM band edges of the host in our DFT code (28 atoms): 783 s on 8 vCPUs (Intel Xeon).", "DD-RSH-CAM relaxation, with a search for lower states, in our DFT code, which ended unfinished, 2 runs: 21,605 to 21,666 s each on 8 vCPUs (Intel Xeon)."]}